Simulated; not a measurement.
{"material": "amorphous Zn₀.₆La₀.₄O₁.₂ on Si", "family": "amorphous insulators on silicon, germanium and other cubic channels", "design": {"channel": "Si", "host": "Zn", "guest": "La", "share": 0.4, "nitrogen": 0}, "what": "one periodic stack of amorphous Zn₀.₆La₀.₄O₁.₂ and Si(001), with two interfaces", "formula": "La22Zn33O82Si88", "method": "A stack is periodic, with two abrupt interfaces on Si(001), and has no native oxide, interlayer, hydrogen or fixed charge. The insulator has just enough extra anions to take the electrons of the faces' cut bonds. The insulator was melted and quenched between the faces by the learned potential PET-MAD, with every mass set to 25 u, under restraints that keep the channel whole, its back bonds free of anions, the anions apart and the film unpolarised. Then r²SCAN relaxed it for up to about eight steps at one k-point, with the channel's inner planes held, and lined up the two sides by the potentials at their atoms. The insulator's edges are medians over 6 cells of the glass alone, which PET-MAD quenched and r²SCAN relaxed. They are from PBE0 with 1/ε∞ of exact exchange, in one snapshot of PET-MAD's zero-point and 300 K vibrations. The channel's edges are HSE06's at r²SCAN's lattice, with the valence edge raised as spin–orbit coupling raises r²SCAN's. The code is our DFT code, but for the channel's lattice and spin–orbit shift and the glass's ε∞, which are VASP's.", "check_against_measurements": {"summary": "This method failed its check, against internal photoemission from one group on 12 channels and photoemission from seven groups on silicon. Between channels, a change in the insulator's conduction edge over the channel's valence edge was 0.68 eV off (root mean square), where 0.5 was allowed and predicting no change gives 0.70. A change of insulator was 0.69 eV off for electrons, against 0.64, and 0.87 for holes, against 0.92. Without silica, both were about twice as far off as predicting no change. Against internal photoemission, the conduction edges of insulators other than silica lay 0.5 eV too low on silicon, on average, and 0.5 eV too high on germanium. Barriers for holes were 0.7 eV too high on average, and Al₂O₃'s and HfO₂'s on silicon 0.9 to 2.3 eV too high. Nine of the alloy channels weren't compared, SiGe among them. The channel's gap, which the barrier for electrons subtracts, is unchecked, as are the density, the permittivity and the bonds.", "properties": {}}, "caveats": ["The potential feels no long-range field, and it sets where the ions near the interface end up, and so the interface's dipole. Melting eight pairs again in r²SCAN moved their mean barriers by up to 0.7 eV, and the standard errors leave that out.", "A stack has a gap if r²SCAN gives it over 0.3 eV at its one k-point. The others are averaged in, and the mean is unsound if they are the majority.", "By our own rule, a cell is partly crystallised if its cations' strongest Bragg peak is over half a perfect crystal's. Glassy ones have 0.15 to 0.4 of it, and some lie between.", "The hybrid's gaps of these glasses can miss those of real films by about 2 eV either way. Silica's is 9.9 eV against a measured 8.9 (Afanas'ev and Stesmans, 2000)."], "this_stack": {"electron_barrier_ev": 0.563, "hole_barrier_ev": 2.627, "r2scan_gap_at_one_k_point_ev": 1.026}, "mean_of_all_stacks": {"electron_barrier_ev": 0.856, "hole_barrier_ev": 2.334, "percent_with_a_gap": 70.0}, "partly_crystallised": false, "strongest_bragg_peak_of_the_cations": 0.158, "mean_atom_of_the_channel_faces": {"bonds_to_insulator_anions": 2.0, "bonds_to_insulator_cations": 0.0, "bonds_along_the_face": 0.0, "share_with_under_four_bonds": 0.0}, "largest_force_left_ev_angstrom": 0.111, "quench_ps": 15.3, "structure_from_learned_potential": {"lattice_angstrom": [[10.88, 0.0, 0.0], [0.0, 10.88, 0.0], [0.0, 0.0, 32.751]], "sites_fractional": [["Si", 0.03, 0.0247, 0.4199], ["Si", 0.2349, 0.234, 0.4157], ["Si", 0.9774, 0.4742, 0.4158], ["Si", 0.2701, 0.7711, 0.4135], ["Si", 0.4822, 0.9719, 0.4147], ["Si", 0.7643, 0.2656, 0.4144], ["Si", 0.5224, 0.5276, 0.4202], ["Si", 0.7323, 0.7364, 0.4186], ["Si", 0.1247, 0.3726, 0.3744], ["Si", 0.3754, 0.1219, 0.3753], ["Si", 0.1257, 0.8803, 0.3751], ["Si", 0.3799, 0.6261, 0.3749], ["Si", 0.6185, 0.377, 0.3767], ["Si", 0.8784, 0.121, 0.3761], ["Si", 0.6251, 0.8689, 0.3734], ["Si", 0.8762, 0.6282, 0.377], ["Si", 0.9987, 0.2488, 0.3325], ["Si", 0.2507, 0.001, 0.3322], ["Si", 0.0002, 0.7516, 0.3341], ["Si", 0.2508, 0.5005, 0.3337], ["Si", 0.4984, 0.25, 0.3338], ["Si", 0.7508, 0.9991, 0.3335], ["Si", 0.5004, 0.7481, 0.3314], ["Si", 0.7492, 0.5013, 0.3341], ["Si", 0.125, 0.125, 0.2907], ["Si", 0.375, 0.375, 0.2907], ["Si", 0.125, 0.625, 0.2907], ["Si", 0.375, 0.875, 0.2907], ["Si", 0.625, 0.125, 0.2907], ["Si", 0.875, 0.375, 0.2907], ["Si", 0.625, 0.625, 0.2907], ["Si", 0.875, 0.875, 0.2907], ["Si", 0.0, 0.0, 0.2491], ["Si", 0.25, 0.25, 0.2491], ["Si", 0.0, 0.5, 0.2491], ["Si", 0.25, 0.75, 0.2491], ["Si", 0.5, 0.0, 0.2491], ["Si", 0.75, 0.25, 0.2491], ["Si", 0.5, 0.5, 0.2491], ["Si", 0.75, 0.75, 0.2491], ["Si", 0.125, 0.375, 0.2076], ["Si", 0.375, 0.125, 0.2076], ["Si", 0.125, 0.875, 0.2076], ["Si", 0.375, 0.625, 0.2076], ["Si", 0.625, 0.375, 0.2076], ["Si", 0.875, 0.125, 0.2076], ["Si", 0.625, 0.875, 0.2076], ["Si", 0.875, 0.625, 0.2076], ["Si", 0.0, 0.25, 0.1661], ["Si", 0.25, 0.0, 0.1661], ["Si", 0.0, 0.75, 0.1661], ["Si", 0.25, 0.5, 0.1661], ["Si", 0.5, 0.25, 0.1661], ["Si", 0.75, 0.0, 0.1661], ["Si", 0.5, 0.75, 0.1661], ["Si", 0.75, 0.5, 0.1661], ["Si", 0.125, 0.125, 0.1246], ["Si", 0.375, 0.375, 0.1246], ["Si", 0.125, 0.625, 0.1246], ["Si", 0.375, 0.875, 0.1246], ["Si", 0.625, 0.125, 0.1246], ["Si", 0.875, 0.375, 0.1246], ["Si", 0.625, 0.625, 0.1246], ["Si", 0.875, 0.875, 0.1246], ["Si", 0.0013, 0.9988, 0.0816], ["Si", 0.252, 0.2484, 0.0816], ["Si", 0.9958, 0.5055, 0.0836], ["Si", 0.253, 0.7473, 0.0831], ["Si", 0.4962, 0.0039, 0.0832], ["Si", 0.7504, 0.2498, 0.0826], ["Si", 0.5006, 0.4981, 0.0813], ["Si", 0.7506, 0.7506, 0.082], ["Si", 0.1245, 0.3822, 0.0443], ["Si", 0.3764, 0.1242, 0.0377], ["Si", 0.1293, 0.8704, 0.0411], ["Si", 0.3778, 0.6258, 0.0394], ["Si", 0.6219, 0.3677, 0.0394], ["Si", 0.8781, 0.1281, 0.0401], ["Si", 0.6233, 0.8802, 0.0429], ["Si", 0.8771, 0.6301, 0.0386], ["Si", 0.9846, 0.2822, 0.0019], ["Si", 0.2671, 0.9767, 0.9986], ["Si", 0.0328, 0.7298, 0.9964], ["Si", 0.2316, 0.5149, 0.0008], ["Si", 0.5233, 0.2217, 0.9938], ["Si", 0.7337, 0.0167, 0.0011], ["Si", 0.4841, 0.776, 0.0003], ["Si", 0.7646, 0.4809, 0.0011], ["O", 0.7733, 0.7419, 0.8042], ["Zn", 0.9047, 0.3891, 0.7874], ["O", 0.2439, 0.552, 0.5209], ["La", 0.115, 0.6795, 0.8884], ["Zn", 0.8826, 0.9147, 0.744], ["O", 0.2823, 0.4365, 0.9622], ["O", 0.1159, 0.1223, 0.7032], ["O", 0.4058, 0.4737, 0.5912], ["O", 0.6502, 0.3415, 0.8907], ["O", 0.8732, 0.3788, 0.9882], ["Zn", 0.275, 0.0592, 0.9026], ["La", 0.829, 0.3823, 0.5084], ["O", 0.0058, 0.4954, 0.4641], ["O", 0.299, 0.3009, 0.4534], ["Zn", 0.456, 0.2894, 0.677], ["Zn", 0.0375, 0.8886, 0.5117], ["Zn", 0.6414, 0.8642, 0.7723], ["O", 0.1317, 0.6074, 0.6124], ["Zn", 0.0855, 0.9511, 0.6993], ["O", 0.8339, 0.4345, 0.8378], ["O", 0.502, 0.832, 0.8099], ["O", 0.0829, 0.0002, 0.5932], ["O", 0.4084, 0.9572, 0.8897], ["O", 0.7703, 0.7999, 0.4615], ["Zn", 0.3379, 0.7858, 0.6869], ["Zn", 0.8004, 0.6102, 0.8448], ["La", 0.877, 0.9433, 0.6052], ["O", 0.6584, 0.9214, 0.6331], ["O", 0.9785, 0.3607, 0.6797], ["O", 0.3254, 0.1649, 0.5375], ["Zn", 0.4513, 0.4316, 0.7423], ["Zn", 0.7321, 0.1277, 0.7771], ["Zn", 0.9685, 0.6169, 0.5828], ["O", 0.2132, 0.7019, 0.4533], ["Zn", 0.7317, 0.1848, 0.5726], ["Zn", 0.1837, 0.7399, 0.7677], ["O", 0.3184, 0.6614, 0.907], ["Zn", 0.4603, 0.7016, 0.7658], ["O", 0.7212, 0.5925, 0.5292], ["O", 0.6607, 0.3474, 0.5551], ["O", 0.1368, 0.5947, 0.7352], ["La", 0.4367, 0.1261, 0.7625], ["Zn", 0.2472, 0.1429, 0.664], ["O", 0.5668, 0.2976, 0.7264], ["Zn", 0.3131, 0.4414, 0.4828], ["O", 0.0593, 0.8682, 0.7527], ["O", 0.0011, 0.7033, 0.53], ["Zn", 0.8233, 0.7335, 0.5162], ["O", 0.2126, 0.8724, 0.5232], ["O", 0.6472, 0.5311, 0.6385], ["O", 0.2073, 0.2384, 0.6178], ["O", 0.4948, 0.5428, 0.7832], ["O", 0.0459, 0.3065, 0.7722], ["O", 0.5417, 0.737, 0.9562], ["O", 0.8922, 0.8951, 0.6872], ["La", 0.1755, 0.3994, 0.7185], ["O", 0.6152, 0.0775, 0.5441], ["Zn", 0.3083, 0.7252, 0.5036], ["O", 0.5496, 0.0147, 0.4564], ["La", 0.4762, 0.4764, 0.9171], ["La", 0.467, 0.2764, 0.576], ["O", 0.4806, 0.2641, 0.9493], ["Zn", 0.7474, 0.6273, 0.7571], ["O", 0.4683, 0.7641, 0.52], ["La", 0.8531, 0.3848, 0.9052], ["O", 0.8545, 0.9995, 0.7938], ["O", 0.9877, 0.9013, 0.8701], ["O", 0.6277, 0.6017, 0.8723], ["La", 0.7561, 0.3993, 0.6939], ["O", 0.7567, 0.4508, 0.7623], ["La", 0.6064, 0.3993, 0.8217], ["O", 0.8333, 0.6074, 0.7025], ["O", 0.3988, 0.1187, 0.6902], ["O", 0.4018, 0.3734, 0.8617], ["O", 0.1105, 0.4436, 0.8821], ["O", 0.6131, 0.1762, 0.818], ["Zn", 0.1573, 0.359, 0.9293], ["O", 0.6968, 0.8819, 0.8805], ["La", 0.6626, 0.0956, 0.6774], ["O", 0.2025, 0.0208, 0.9565], ["O", 0.1755, 0.8362, 0.6659], ["Zn", 0.4042, 0.8043, 0.9188], ["La", 0.692, 0.7281, 0.6651], ["Zn", 0.4993, 0.8928, 0.6155], ["La", 0.9883, 0.2805, 0.6094], ["Zn", 0.0958, 0.616, 0.491], ["O", 0.8058, 0.1933, 0.7265], ["O", 0.7972, 0.949, 0.963], ["O", 0.3356, 0.7998, 0.7427], ["O", 0.3717, 0.8745, 0.4311], ["O", 0.7338, 0.2268, 0.4611], ["O", 0.6182, 0.7318, 0.7325], ["Zn", 0.4615, 0.5474, 0.6412], ["Zn", 0.2139, 0.1048, 0.5758], ["O", 0.0431, 0.2501, 0.9571], ["O", 0.9969, 0.7885, 0.9527], ["O", 0.8648, 0.3755, 0.4237], ["O", 0.1283, 0.616, 0.9839], ["O", 0.8883, 0.7304, 0.6208], ["Zn", 0.3528, 0.9012, 0.832], ["La", 0.224, 0.3094, 0.8337], ["O", 0.4758, 0.5065, 0.4678], ["O", 0.2916, 0.063, 0.8102], ["O", 0.3796, 0.4506, 0.686], ["O", 0.1452, 0.1448, 0.8783], ["La", 0.0179, 0.6793, 0.6797], ["La", 0.4211, 0.9879, 0.5166], ["Zn", 0.8286, 0.889, 0.8413], ["O", 0.8892, 0.2116, 0.5427], ["O", 0.8317, 0.1629, 0.9018], ["La", 0.9826, 0.0358, 0.9268], ["O", 0.6203, 0.0135, 0.7438], ["O", 0.3659, 0.9616, 0.5909], ["O", 0.3734, 0.8732, 0.9846], ["La", 0.7656, 0.7409, 0.933], ["O", 0.8997, 0.6271, 0.8929], ["O", 0.9762, 0.9756, 0.4629], ["La", 0.207, 0.8215, 0.594], ["Zn", 0.249, 0.5264, 0.5802], ["Zn", 0.7107, 0.4971, 0.5844], ["O", 0.8206, 0.1525, 0.6262], ["Zn", 0.5667, 0.6299, 0.5045], ["La", 0.627, 0.1297, 0.8921], ["Zn", 0.9754, 0.2127, 0.72], ["O", 0.6316, 0.1164, 0.9828], ["O", 0.1333, 0.1303, 0.4307], ["O", 0.6332, 0.627, 0.4321], ["O", 0.4459, 0.7354, 0.6449], ["La", 0.756, 0.0251, 0.4883], ["Zn", 0.5928, 0.7589, 0.852], ["O", 0.5729, 0.2455, 0.6365], ["O", 0.3192, 0.3199, 0.7664], ["La", 0.0887, 0.9887, 0.8142], ["O", 0.199, 0.7971, 0.8266], ["O", 0.8963, 0.4557, 0.5796], ["O", 0.7161, 0.5267, 0.957], ["O", 0.8615, 0.9028, 0.5362]]}, "structure_after_r2scan": {"lattice_angstrom": [[10.88, 0.0, 0.0], [0.0, 10.88, 0.0], [0.0, 0.0, 32.751]], "sites_fractional": [["Si", 0.0274, 0.0247, 0.4185], ["Si", 0.2322, 0.2331, 0.4143], ["Si", 0.9762, 0.4741, 0.4148], ["Si", 0.2687, 0.7702, 0.4131], ["Si", 0.4805, 0.9715, 0.4144], ["Si", 0.7637, 0.266, 0.4132], ["Si", 0.5227, 0.5277, 0.4184], ["Si", 0.7317, 0.7366, 0.4179], ["Si", 0.1235, 0.3734, 0.3737], ["Si", 0.3751, 0.1216, 0.3751], ["Si", 0.1245, 0.8797, 0.3749], ["Si", 0.3787, 0.6264, 0.3744], ["Si", 0.6178, 0.3761, 0.3759], ["Si", 0.8768, 0.1211, 0.3753], ["Si", 0.6242, 0.8696, 0.3734], ["Si", 0.8764, 0.6291, 0.3767], ["Si", 0.9983, 0.2487, 0.332], ["Si", 0.2506, 0.0004, 0.3321], ["Si", 0.0003, 0.7514, 0.3335], ["Si", 0.2504, 0.5002, 0.3332], ["Si", 0.4976, 0.249, 0.3332], ["Si", 0.75, 0.9987, 0.3331], ["Si", 0.5005, 0.7481, 0.3311], ["Si", 0.7494, 0.5012, 0.3338], ["Si", 0.125, 0.125, 0.2907], ["Si", 0.375, 0.375, 0.2907], ["Si", 0.125, 0.625, 0.2907], ["Si", 0.375, 0.875, 0.2907], ["Si", 0.625, 0.125, 0.2907], ["Si", 0.875, 0.375, 0.2907], ["Si", 0.625, 0.625, 0.2907], ["Si", 0.875, 0.875, 0.2907], ["Si", 0.0, 0.0, 0.2491], ["Si", 0.25, 0.25, 0.2491], ["Si", 0.0, 0.5, 0.2491], ["Si", 0.25, 0.75, 0.2491], ["Si", 0.5, 0.0, 0.2491], ["Si", 0.75, 0.25, 0.2491], ["Si", 0.5, 0.5, 0.2491], ["Si", 0.75, 0.75, 0.2491], ["Si", 0.125, 0.375, 0.2076], ["Si", 0.375, 0.125, 0.2076], ["Si", 0.125, 0.875, 0.2076], ["Si", 0.375, 0.625, 0.2076], ["Si", 0.625, 0.375, 0.2076], ["Si", 0.875, 0.125, 0.2076], ["Si", 0.625, 0.875, 0.2076], ["Si", 0.875, 0.625, 0.2076], ["Si", 0.0, 0.25, 0.1661], ["Si", 0.25, 0.0, 0.1661], ["Si", 0.0, 0.75, 0.1661], ["Si", 0.25, 0.5, 0.1661], ["Si", 0.5, 0.25, 0.1661], ["Si", 0.75, 0.0, 0.1661], ["Si", 0.5, 0.75, 0.1661], ["Si", 0.75, 0.5, 0.1661], ["Si", 0.125, 0.125, 0.1246], ["Si", 0.375, 0.375, 0.1246], ["Si", 0.125, 0.625, 0.1246], ["Si", 0.375, 0.875, 0.1246], ["Si", 0.625, 0.125, 0.1246], ["Si", 0.875, 0.375, 0.1246], ["Si", 0.625, 0.625, 0.1246], ["Si", 0.875, 0.875, 0.1246], ["Si", 0.0009, 0.9991, 0.0817], ["Si", 0.2518, 0.2484, 0.0818], ["Si", 0.9963, 0.5045, 0.0836], ["Si", 0.2526, 0.7479, 0.0833], ["Si", 0.4964, 0.0032, 0.0831], ["Si", 0.7501, 0.25, 0.0825], ["Si", 0.5006, 0.4979, 0.0815], ["Si", 0.7504, 0.7507, 0.0821], ["Si", 0.1247, 0.381, 0.0439], ["Si", 0.3751, 0.1239, 0.0378], ["Si", 0.1282, 0.8705, 0.0412], ["Si", 0.3775, 0.6259, 0.0397], ["Si", 0.6209, 0.3679, 0.0392], ["Si", 0.8776, 0.1274, 0.0398], ["Si", 0.6234, 0.879, 0.0425], ["Si", 0.8759, 0.6292, 0.0389], ["Si", 0.9835, 0.282, 0.0016], ["Si", 0.267, 0.9754, 0.9988], ["Si", 0.0304, 0.7294, 0.9973], ["Si", 0.2303, 0.5171, 0.001], ["Si", 0.5212, 0.2217, 0.9943], ["Si", 0.7314, 0.0175, 0.0008], ["Si", 0.4832, 0.7749, 0.0001], ["Si", 0.764, 0.4806, 0.0012], ["O", 0.7652, 0.7345, 0.8036], ["Zn", 0.9094, 0.3886, 0.7879], ["O", 0.2431, 0.5466, 0.5192], ["La", 0.114, 0.6768, 0.8898], ["Zn", 0.8861, 0.9662, 0.7384], ["O", 0.2817, 0.4411, 0.9618], ["O", 0.1578, 0.1236, 0.7125], ["O", 0.4169, 0.4729, 0.5874], ["O", 0.649, 0.34, 0.8915], ["O", 0.8736, 0.38, 0.9878], ["Zn", 0.273, 0.0562, 0.9028], ["La", 0.8326, 0.3757, 0.5085], ["O", 0.0057, 0.4937, 0.4631], ["O", 0.2967, 0.2997, 0.452], ["Zn", 0.4674, 0.2829, 0.6694], ["Zn", 0.0329, 0.8839, 0.5091], ["Zn", 0.6489, 0.8615, 0.7722], ["O", 0.1428, 0.6073, 0.6093], ["Zn", 0.1832, 0.9504, 0.7156], ["O", 0.8317, 0.4333, 0.8372], ["O", 0.499, 0.8263, 0.8083], ["O", 0.068, 0.0165, 0.5944], ["O", 0.4069, 0.9571, 0.8885], ["O", 0.7691, 0.7981, 0.4611], ["Zn", 0.3436, 0.7697, 0.6843], ["Zn", 0.799, 0.6083, 0.8451], ["La", 0.8642, 0.9463, 0.6033], ["O", 0.6489, 0.9162, 0.6301], ["O", 0.9956, 0.3386, 0.6802], ["O", 0.3213, 0.1509, 0.5356], ["Zn", 0.471, 0.4227, 0.7365], ["Zn", 0.7339, 0.1274, 0.78], ["Zn", 0.974, 0.608, 0.5857], ["O", 0.2126, 0.6983, 0.4526], ["Zn", 0.7196, 0.1859, 0.576], ["Zn", 0.1845, 0.7379, 0.771], ["O", 0.3162, 0.6633, 0.9067], ["Zn", 0.4577, 0.7059, 0.7629], ["O", 0.7225, 0.5877, 0.5289], ["O", 0.6619, 0.3466, 0.5525], ["O", 0.1385, 0.6037, 0.7361], ["La", 0.4355, 0.1262, 0.7611], ["Zn", 0.2619, 0.1413, 0.6641], ["O", 0.5874, 0.2927, 0.716], ["Zn", 0.3115, 0.4433, 0.4794], ["O", 0.0561, 0.8777, 0.7501], ["O", 0.9978, 0.6972, 0.5306], ["Zn", 0.8235, 0.7289, 0.5154], ["O", 0.2054, 0.8641, 0.5232], ["O", 0.6585, 0.52, 0.6386], ["O", 0.2164, 0.2309, 0.6181], ["O", 0.5093, 0.544, 0.7755], ["O", 0.0571, 0.3146, 0.7736], ["O", 0.5392, 0.7331, 0.9558], ["O", 0.8445, 0.8924, 0.6883], ["La", 0.1838, 0.4103, 0.7176], ["O", 0.6109, 0.0737, 0.5432], ["Zn", 0.3047, 0.7188, 0.5046], ["O", 0.5466, 0.0136, 0.4563], ["La", 0.4788, 0.4777, 0.9186], ["La", 0.4632, 0.2747, 0.5681], ["O", 0.4769, 0.2644, 0.9498], ["Zn", 0.7329, 0.6171, 0.7557], ["O", 0.4678, 0.7568, 0.5181], ["La", 0.8534, 0.3835, 0.9052], ["O", 0.8582, 0.9999, 0.7966], ["O", 0.9849, 0.896, 0.8715], ["O", 0.6225, 0.596, 0.871], ["La", 0.7785, 0.3946, 0.6916], ["O", 0.7624, 0.4409, 0.7604], ["La", 0.6022, 0.4038, 0.8223], ["O", 0.8349, 0.6044, 0.7025], ["O", 0.4151, 0.1075, 0.6891], ["O", 0.4015, 0.3801, 0.8611], ["O", 0.1099, 0.4382, 0.8819], ["O", 0.6106, 0.1837, 0.8176], ["Zn", 0.158, 0.3594, 0.9302], ["O", 0.6951, 0.8753, 0.8796], ["La", 0.6624, 0.0841, 0.678], ["O", 0.2017, 0.0193, 0.9565], ["O", 0.1887, 0.8446, 0.6675], ["Zn", 0.4042, 0.8053, 0.9185], ["La", 0.6901, 0.7264, 0.6649], ["Zn", 0.4879, 0.8882, 0.6153], ["La", 0.9955, 0.2623, 0.6074], ["Zn", 0.0932, 0.6144, 0.491], ["O", 0.8343, 0.1566, 0.7289], ["O", 0.7922, 0.9518, 0.9615], ["O", 0.3279, 0.8105, 0.7402], ["O", 0.3693, 0.8747, 0.4305], ["O", 0.7337, 0.227, 0.46], ["O", 0.6154, 0.7354, 0.7307], ["Zn", 0.4721, 0.5376, 0.6385], ["Zn", 0.2219, 0.0921, 0.5781], ["O", 0.0408, 0.2496, 0.9564], ["O", 0.9916, 0.7881, 0.9537], ["O", 0.8627, 0.3768, 0.4223], ["O", 0.1269, 0.6173, 0.9835], ["O", 0.9216, 0.7447, 0.6218], ["Zn", 0.3545, 0.9026, 0.8309], ["La", 0.2262, 0.3101, 0.833], ["O", 0.4764, 0.5028, 0.4658], ["O", 0.2908, 0.0586, 0.8073], ["O", 0.3862, 0.4395, 0.6824], ["O", 0.1439, 0.1373, 0.8763], ["La", 0.0044, 0.7275, 0.6911], ["La", 0.4188, 0.9747, 0.5165], ["Zn", 0.8278, 0.8823, 0.8406], ["O", 0.8795, 0.1999, 0.5424], ["O", 0.832, 0.1622, 0.9011], ["La", 0.9805, 0.0339, 0.9274], ["O", 0.6218, 0.0153, 0.747], ["O", 0.3497, 0.9458, 0.5909], ["O", 0.3744, 0.8737, 0.984], ["La", 0.7646, 0.7415, 0.9331], ["O", 0.8977, 0.6233, 0.8933], ["O", 0.9734, 0.9743, 0.4614], ["La", 0.1739, 0.8208, 0.5946], ["Zn", 0.2603, 0.5284, 0.5788], ["Zn", 0.7143, 0.4909, 0.5835], ["O", 0.8181, 0.1551, 0.6282], ["Zn", 0.5685, 0.6238, 0.5036], ["La", 0.628, 0.1303, 0.8924], ["Zn", 0.0014, 0.2042, 0.7228], ["O", 0.6289, 0.1167, 0.9825], ["O", 0.13, 0.1306, 0.4295], ["O", 0.6334, 0.6259, 0.4307], ["O", 0.4589, 0.722, 0.6456], ["La", 0.7523, 0.0273, 0.4893], ["Zn", 0.5912, 0.7546, 0.8505], ["O", 0.5628, 0.2159, 0.6265], ["O", 0.3358, 0.3252, 0.7656], ["La", 0.0842, 0.9887, 0.8167], ["O", 0.1979, 0.7971, 0.8267], ["O", 0.9011, 0.4477, 0.5808], ["O", 0.7151, 0.5264, 0.9569], ["O", 0.8602, 0.8985, 0.5353]]}, "definitions": "The barrier for holes is the channel's valence edge less the insulator's, and that for electrons is the insulator's conduction edge less the channel's. By our own rule, the glass's valence edge passes over one filled level for every 20 anions, which in oxides usually puts it 0.2 to 0.7 eV under the highest, and with nitrogen can put it further. Its conduction edge passes over up to as many empty levels that are spread over fewer than ten atoms.", "run_times": ["r²SCAN and HSE06 on the channel's crystal in our DFT code (8 atoms): 26 s on 16 vCPUs (Intel Xeon).", "melt, quench and vibrations of the glass with PET-MAD, 6 runs (110 atoms): 970 to 1,112 s each on 4 vCPUs (Intel Xeon).", "r²SCAN relaxation of the glass in our DFT code, 6 runs (110 atoms): 171 to 630 s each on 16 vCPUs (AMD EPYC, Intel Xeon).", "levels of the glass in our DFT code, once with HSE06 and twice with dielectric-dependent PBE0, 6 runs (110 atoms): 381 to 832 s each on 16 vCPUs (AMD EPYC).", "melt and quench of the insulator on the channel with PET-MAD, 10 runs (225 atoms): 616 to 3,151 s each on 16 vCPUs (AMD EPYC, Intel Xeon).", "r²SCAN relaxation of the stack in our DFT code, 10 runs (225 atoms): 190 to 814 s each on 16 vCPUs (AMD EPYC, Intel Xeon)."]}